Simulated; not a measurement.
{"formula": "Cu12AuGa3", "space_group": "P4/mmm", "property": "plasma frequency and Fermi velocity", "method": {"name": "r²SCAN", "program": "The DFT code and BoltzTraP2 26.3.1", "known_error": "In our tests on 28 metals, its plasma frequencies missed the measured ones by 13% in the median and were mostly too high, most of all in the magnets Fe and FeSn, at 1.7 and 2.6 times the measured."}, "notes": ["BoltzTraP2 interpolated the bands from 4662 irreducible k-points. The sums over the Fermi surface are at 300 K, without spin–orbit coupling. The plasma frequency is Drude's, unscreened. All electrons are taken to have one mean free path λ, which isn't calculated. Correlations that make electrons heavier are left out."], "values": {"plasma_frequency_eV": 7.35, "rms_fermi_velocity_1e5_m_per_s": 9.52, "resistivity_times_mean_free_path_1e-16_ohm_m2": 8.99, "lowest_plasma_frequency_eV": 6.88, "highest_plasma_frequency_eV": 7.57, "resistivity_times_mean_free_path_along_best_axis_1e-16_ohm_m2": 8.42, "resistivity_times_mean_free_path_along_worst_axis_1e-16_ohm_m2": 10.4}, "structure": {"cell": {"a": 3.69, "c": 14.541}, "sites": [["Cu", "1a", 0, 0, 0], ["Cu", "1b", 0, 0, 0.5], ["Cu", "2g", 0, 0, 0.2553], ["Cu", "4i", 0, 0.5, 0.1316], ["Cu", "4i", 0, 0.5, 0.3772], ["Au", "1c", 0.5, 0.5, 0], ["Ga", "1d", 0.5, 0.5, 0.5], ["Ga", "2h", 0.5, 0.5, 0.2526]], "relaxed_in": "r²SCAN", "starting_structure": "a calculated one from the Alexandria database"}, "ground_state": {"method": "r²SCAN", "program": "dft", "energy_above_hull_meV_per_atom": 10, "magnetic_order": "none"}, "notes_on_the_results": {"notes": ["The plasma frequency is 7.57 eV in the ab plane and 6.88 along c, with a root mean square of 7.35. On their own k-mesh, these sums have 0.28 states per eV and atom at the Fermi level.", "The resistivity times λ is 8.42 × 10⁻¹⁶ Ω m² in the ab plane and 10.4 along c, with a harmonic mean of 8.99."]}, "run_times": {"this_property": ["r²SCAN single point with band energies, 21 runs (16 atoms, 256 k-points): from 10 s (bands at 56 k-points) to 54 s (bands at 320 k-points) on 16 vCPUs, summing to 11 min.", "BoltzTraP2, band interpolation and Boltzmann transport, 5 runs (16 atoms, 9 bands): from 12 s (56 irreducible k-points) to 51 s (1,710 irreducible k-points) on 4 vCPUs (AMD EPYC), summing to 2.1 min.", "BoltzTraP2, band interpolation and Boltzmann transport (16 atoms, 9 bands, 4,662 irreducible k-points): 2.4 min on 32 vCPUs (AMD EPYC).", "Together these used 4.4 vCPU-hours."]}}